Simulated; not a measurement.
{"formula": "Sr3In2Ge3O12", "space_group": "Ia-3d", "property": "spin–orbit splittings at the band edges", "method": {"name": "r²SCAN with spin–orbit coupling", "program": "dft", "known_error": "In our tests on 11 semiconductors with no atom heavier than tellurium, r²SCAN's split-off energies were typically 5% under the measured ones (in Carrier and Wei, arXiv:cond-mat/0403409), while its gaps are usually too narrow, and its spin splittings have had only one test against measurement (Sakano et al., arXiv:1205.3005)."}, "notes": ["The bands, and so the gap, were made self-consistent with spin–orbit coupling, with no atom moved.", "The crystal has an inversion, which with time reversal keeps every level twofold, so no band's spins are split.", "The remaining notes are on the crystal's structure and ground state.", "The gap in r²SCAN is typically 20 to 30% too narrow, by our tests."], "structure": {"cell": {"a": 12.9}, "sites": [["Sr", "24c", 0.125, 0, 0.25], ["In", "16a", 0, 0, 0], ["Ge", "24d", 0.375, 0, 0.25], ["O", "96h", 0.0386, 0.0508, 0.656]], "relaxed_in": "r²SCAN", "starting_structure": "a guess, made by putting other elements into another crystal's structure, and relaxing or resizing it with learned potentials"}, "values": {"r²SCAN_gap_without_the_coupling_eV": 3.38, "r²SCAN_gap_with_the_coupling_eV": 3.38, "valence_top_at": "Γ", "conduction_bottom_at": "Γ", "valence_spin_splitting_meV": 0, "valence_spin_splitting_coefficient_α_eV_Å": 0, "conduction_spin_splitting_meV": 0, "conduction_spin_splitting_coefficient_α_eV_Å": 0}, "ground_state": {"method": "r²SCAN", "program": "dft", "energy_above_hull_meV_per_atom": 0, "magnetic_order": "none"}, "notes_on_the_results": {"notes": ["Without the coupling, the valence edge at Γ is a threefold level. With it, the second pair of levels there lies 3.0 meV lower than the first, and the third 3.0 meV lower. The closest fit to one threefold level has a split-off energy of 3.0 meV. That doesn't count as a value, since without the coupling another level lies only 11 meV beyond it, and may be among those pairs.", "Without the coupling, the conduction edge isn't a threefold level that lies clear of the other bands, so it gets no split-off energy."]}, "run_times": {"this_property": ["r²SCAN+SOC single point with band energies (80 atoms, 2×2×2 k-mesh, with a search for the band edges over many further k-points): 54 s on 16 vCPUs (AMD EPYC)."]}}